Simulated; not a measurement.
{"formula": "Li2Cu2TeO6", "space_group": "C2/m", "property": "surface energy and band edges", "of": {"face": "(1 1 0)", "termination": "O, with Cu at 0.10 Å beneath it as cut"}, "method": {"name": "r²SCAN on a slab, with HSE06 for the band edges that are marked so", "program": "dft", "known_error": "Magnets with a gap are untested, and on ten faces of other crystals ionisation energies were on average 0.8 eV too low in r²SCAN and 0.4 eV off in HSE06, and up to 1.7 and 1.1 too low."}, "notes": ["The slab was started in the crystal's magnetic order, and no other was tried at the face.", "The band edges are the crystal's own, and leave out the face's states in the gap.", "The moments are sizes, for each element's outermost atoms, however deep those lie. Each is within a sphere whose radius is about 0.4 of its atom's shortest bond, so a change in that bond at the face changes the value by that alone.", "The slab's atoms weren't shaken in DFT, so any distortion that orders the orbitals at the face may have been missed. In our tests with a U on six faces whose ions have a choice of orbitals, shaking lowered two surface energies, by 12 and 23%.", "The slab is bare and stoichiometric. A learned potential (PET-OMat) chose its cut and starting positions, from which r²SCAN relaxed it, with its middle held. A reconstruction may have been missed.", "The values leave out spin–orbit coupling.", "The remaining notes are on the crystal's structure and ground state.", "r²SCAN can choose the wrong magnetic order, or give one to a crystal that really has none."], "caution": "The crystal's structure or ground state is in some doubt; see the notes after the results.", "structure": {"cell": {"a": 5.685, "b": 8.59, "c": 5.356, "beta": 115.76}, "sites": [["Li", "4g", 0, 0.1999, 0], ["Cu", "4h", 0, 0.3366, 0.5], ["Te", "2c", 0, 0, 0.5], ["O", "4i", 0.2374, 0, 0.3202], ["O", "8j", 0.1936, 0.1662, 0.7444]], "relaxed_in": "r²SCAN", "starting_structure": "a calculated one from the Materials Project", "slab": {"atoms": 66, "thickness_A": 26.4, "surface_cell": {"a": 5.15, "b": 5.36, "gamma": 103.9}}}, "values": {"surface_energy_J_per_m2": 0.68, "ionisation_energy_eV": 6.08, "electron_affinity_eV": 4.47, "ionisation_energy_hse06_eV": 7.12, "electron_affinity_hse06_eV": 3.2, "gap_at_face_eV": 1.21, "empty_surface_states_below_conduction_bottom_eV": 0.4, "tensile_surface_stress_averaged_over_directions_N_per_m": -0.3, "outer_atoms_move_out_from_slab_middle_A": {"O": -0.08}, "moment_within_spheres_of_topmost_atoms_μB": {"Cu": 0.58}, "their_moment_within_spheres_in_the_crystal_μB": {"Cu": 0.65}}, "ground_state": {"method": "r²SCAN", "program": "dft", "energy_above_hull_meV_per_atom": 16, "magnetic_order": "antiferromagnetic"}, "notes_on_the_results": {"notes": ["The cut breaks 7.5 Cu–O (1.97 Å) and 7.5 Li–O (2.04 Å) bonds per nm², besides 7.5 Cu–O (2.59 Å) contacts, for the two new faces together.", "The remaining notes are on the crystal's structure and ground state.", "Without a U, the gap in r²SCAN of a compound with moments on an open d shell can be several times too narrow."]}, "run_times": {"this_property": ["The learned potential PET-OMat, first guess at the structure, which DFT may not use (22 atoms): 14 s on 4 vCPUs (AMD EPYC).", "The learned potential PET-OMat, screening and relaxations of candidate slabs, 5 runs: from 9 s (at most 96 atoms) to 7.2 min (at most 96 atoms, 10 faces) on 16 vCPUs (AMD EPYC), summing to 18 min.", "r²SCAN relaxation in a fixed cell, 8 runs (spin-polarised, cell with vacuum): from 45 s (44 atoms, 12 k-points, 7 steps) to 2.9 min (176 atoms, 4 k-points, 5 steps) on 16 vCPUs (AMD EPYC), summing to 12 min.", "r²SCAN single point, 15 runs (spin-polarised): from 10 s (22 atoms, 44 k-points) to 2.1 min (176 atoms, 4 k-points, cell with vacuum) on 16 vCPUs (AMD EPYC), summing to 12 min.", "r²SCAN single point with band energies, 5 runs (spin-polarised): from 9 s (22 atoms, 32 k-points, bands at 1 k-point) to 6.0 min (176 atoms, 4 k-points, bands at 14 k-points, cell with vacuum) on 16 vCPUs (AMD EPYC), summing to 15 min.", "HSE06 single point with band energies (22 atoms, 32 k-points, bands at 5 k-points, spin-polarised): 75 s on 16 vCPUs (AMD EPYC).", "HSE06 single point, 4 runs (spin-polarised, cell with vacuum): from 2.6 min (44 atoms, 9 k-points) to 10 min (110 atoms, 4 k-points) on 16 vCPUs (AMD EPYC), summing to 21 min.", "Together these used 21 vCPU-hours.", "These runs were for 4 cuts of its faces together."]}}